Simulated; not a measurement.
{"material": "amorphous SiO₂/largely crystalline HfO₂ with an oxide layer of 75% Sn and 25% Tm", "family": "dipole layers between amorphous silica and largely crystalline hafnia", "design": {"dopant": "Sn", "codopant": "Tm", "share": 25}, "added_cations_1e14_per_cm2": {"Sn": 5.44, "Tm": 1.81}, "method": "Learned potentials made this structure. NEP89 quenched the two films, and PET-MAD relaxed them, and then, with every mass set to 25 u, melted the middle of the stack at 5000 K, held it at 3200 K for 4.5 ps, cooled it to 1400 K in 9 ps and then to 100 K, and relaxed it. r²SCAN in our DFT code at 500 eV (PAW, Γ point, dipole correction) then relaxed it for up to 12 steps, towards 0.12 eV/Å. Atoms tagged 0 stayed where the potentials put them, and those tagged 2 moved as one body. The undoped stacks' and crystalline oxides' values were calculated beforehand in our DFT code, with the same PAW files. A threshold shift is the vacuum step of a blank, which is the same stack with a layer of HfO₂, less this stack's. The learned potential is poor for open 4f shells, so it melted Lu in place of Tm, and only the DFT relaxation tells the two apart. There Tm is trivalent, with its 4f electrons held in the core, so their levels are left out of the gap.", "check_against_measurements": "This method missed its check: for six elements, differences between mean shifts were 0.32 V off, where 0.25 was allowed and predicting no change gives 0.44. That supports a large change's direction, and not its size. The other quantities are unchecked. No measured shift was compared for Sn. No measured shift was compared for Tm.", "limits": "There is no silicon channel, gate metal or fixed charge, and the layer was put at the interface by hand. The potentials have no explicit long-range electrostatics. PET-MAD's energies favour large dipoles more than r²SCAN's do, so it probably exaggerates differences between layers. The slab's free faces can set its gap. The melt's height is fixed by an assumed volume for each oxide, which the added thickness mostly repeats.", "note": "This is one small glass. Its step scatters from glass to glass by 0.6 to 1.2 V, depending on the layer, so only the mean of many is a prediction. A state's shares are as our DFT code divides it among the atoms, and another division would give other shares.", "caution": "Some of these results are doubtful; see the notes after them.", "zero_of_the_shifts": "The blank only adds HfO₂ to HfO₂, which should shift nothing, yet its vacuum step lies 0.26 ± 0.05 V from that of the stack with no layer, for an unknown cause. So the zero of these shifts is unsure by about that much, and those from the blank were mostly more negative than the measured ones. This layer's mean shift is negative from the blank and positive from the stack with no layer, so the calculation doesn't show which way it moves a threshold.", "threshold_shift_of_all_cells_V": {"mean": -0.07, "standard_error": 0.075, "cells": 117, "mean_from_the_stack_with_no_layer": 0.19}, "r2SCAN": {"vacuum_step_hafnia_less_silica_eV": -0.894, "slab_gap_eV": 1.348, "highest_filled_state_shares": {"O": 0.96, "Si": 0.0, "Hf": 0.01, "Tm": 0.01, "Sn": 0.02}, "lowest_empty_state_shares": {"O": 0.51, "Si": 0.04, "Hf": 0.0, "Tm": 0.0, "Sn": 0.45}, "threshold_shift_V": -0.65, "largest_force_left_eV_per_angstrom": 0.83, "dopants": {"Sn": {"effective_coordination_number": 5.01, "oxygen_bond_angstrom": 2.033, "share_of_its_oxygens_on_Si": 0.42, "share_of_its_oxygens_on_Hf": 0.54}, "Tm": {"effective_coordination_number": 4.36, "oxygen_bond_angstrom": 2.114, "share_of_its_oxygens_on_Si": 0.88, "share_of_its_oxygens_on_Hf": 0.0}}, "Si_O_Si_bridges": 39, "oxygens_on_one_Si": 18, "O_O_bonds": 0}, "structure_from_the_learned_potentials": {"cell_angstrom": [10.5, 10.5, 29.0], "elements": "O Si Si Si O O O Si O O O O O O O Si O O Si Si O O Si O O Si O O Si O Si O Si O Si O O O Si O O O O O Si Si O O O Si O O O O Si O O Si O O O O O Si O Si O Si Si Si O O O O O Hf O Hf O O Hf Hf Hf Hf Hf O O O Hf O O O O Hf O Hf O O O O O O O O O O O O O Hf O Hf Hf O Hf Hf O O O O Hf Hf O O O Hf O O Hf O Hf Hf Hf O O O Hf O O O O Hf O O Tm O Sn O Sn O O O O O O Sn Sn O Tm O O O O O Sn O Sn", "tags": "11101010011010101100010010001110100001111110111101101010100001010011101011112111111121212122222122121222122212212221111121112221112222112212212111111111111111111111111", "positions_angstrom": [[5.472, 9.91, 13.98], [7.568, 9.393, 10.165], [8.977, 8.584, 15.783], [6.634, 8.382, 7.339], [7.927, 2.376, 11.889], [3.826, 2.789, 8.654], [7.829, 0.481, 9.989], [9.465, 2.589, 8.106], [0.504, 2.255, 7.643], [9.004, 8.66, 10.116], [0.347, 6.883, 10.752], [0.215, 10.23, 7.6], [8.747, 4.98, 13.08], [9.564, 5.928, 5.919], [6.895, 9.164, 11.62], [0.152, 10.073, 5.965], [2.839, 6.96, 11.418], [6.327, 4.406, 11.196], [8.408, 1.641, 5.67], [4.251, 2.934, 7.114], [5.741, 6.997, 7.341], [5.445, 0.816, 11.773], [5.97, 5.375, 7.262], [7.142, 5.053, 6.198], [0.674, 5.02, 14.971], [5.689, 0.572, 5.932], [8.088, 7.968, 6.795], [10.138, 7.206, 8.23], [4.381, 7.337, 11.735], [9.573, 7.246, 15.01], [5.607, 5.303, 10.061], [8.391, 1.663, 7.305], [3.3, 3.618, 9.963], [6.766, 9.087, 8.781], [2.854, 0.858, 5.978], [1.548, 0.157, 5.305], [4.211, 0.313, 5.262], [1.263, 9.174, 11.627], [9.597, 7.193, 9.767], [4.824, 6.687, 13.158], [4.041, 5.036, 9.725], [1.46, 0.001, 20.118], [1.73, 3.617, 10.297], [4.683, 4.481, 6.815], [1.003, 0.242, 11.355], [5.194, 6.419, 14.708], [4.364, 8.929, 11.814], [9.286, 2.562, 9.743], [3.076, 2.492, 6.052], [4.816, 3.584, 15.202], [8.491, 6.08, 9.959], [6.43, 4.784, 8.697], [1.288, 0.654, 9.794], [9.149, 4.119, 7.71], [0.58, 6.625, 14.769], [2.651, 0.53, 7.588], [5.466, 6.831, 10.607], [9.586, 7.378, 6.696], [9.504, 0.503, 5.271], [8.792, 3.213, 5.271], [6.974, 1.133, 5.081], [3.888, 3.117, 11.425], [6.045, 9.573, 6.426], [5.577, 9.86, 12.372], [5.433, 1.809, 6.968], [8.686, 4.574, 6.216], [9.935, 0.644, 11.58], [8.732, 1.438, 10.88], [1.378, 7.563, 11.787], [1.196, 0.878, 8.222], [4.627, 2.908, 16.65], [10.424, 8.464, 5.799], [8.426, 10.498, 20.132], [6.754, 5.896, 18.345], [1.381, 2.697, 20.273], [8.774, 6.45, 18.122], [10.257, 1.34, 22.104], [3.354, 4.033, 19.802], [3.853, 2.594, 14.265], [8.58, 2.734, 20.309], [5.25, 1.662, 18.314], [10.351, 4.121, 19.857], [10.164, 9.276, 19.783], [6.681, 9.366, 19.618], [6.757, 5.119, 23.492], [6.92, 0.376, 18.163], [5.008, 9.071, 23.857], [5.162, 2.78, 20.221], [5.008, 7.703, 22.386], [1.564, 7.961, 20.319], [3.252, 3.868, 21.906], [6.757, 6.586, 22.098], [10.26, 3.868, 21.909], [10.256, 5.117, 23.495], [3.255, 1.339, 22.101], [8.513, 1.456, 18.736], [5.004, 3.822, 23.857], [1.509, 9.067, 23.858], [5.004, 5.275, 20.0], [10.256, 6.587, 22.102], [4.869, 0.049, 19.67], [1.509, 3.821, 23.869], [1.506, 1.01, 23.919], [8.507, 1.014, 23.918], [9.076, 2.915, 15.337], [8.503, 6.265, 23.916], [6.764, 3.866, 21.909], [5.008, 1.012, 23.911], [5.912, 8.532, 17.894], [5.007, 2.453, 22.385], [6.764, 9.116, 21.903], [1.369, 1.473, 18.598], [1.506, 7.702, 22.384], [1.506, 6.264, 23.916], [8.507, 7.704, 22.384], [1.576, 9.139, 16.465], [6.265, 3.416, 14.463], [4.319, 5.108, 15.176], [10.154, 0.272, 18.338], [2.472, 10.447, 17.827], [10.257, 10.364, 23.489], [3.139, 9.435, 19.73], [6.915, 2.907, 18.311], [8.674, 5.244, 19.855], [3.258, 6.588, 22.102], [6.759, 10.368, 23.488], [10.259, 9.117, 21.902], [2.436, 10.187, 15.081], [6.794, 4.29, 19.786], [8.444, 7.987, 20.055], [1.506, 2.455, 22.393], [8.509, 2.457, 22.391], [3.256, 10.364, 23.488], [8.512, 3.822, 23.868], [7.712, 9.352, 15.156], [0.132, 7.889, 18.278], [3.256, 5.116, 23.493], [6.76, 1.338, 22.098], [8.361, 8.12, 17.211], [5.008, 6.264, 23.919], [8.51, 9.071, 23.859], [4.93, 6.794, 18.481], [3.256, 9.116, 21.901], [6.747, 6.118, 14.955], [5.775, 2.669, 12.392], [1.592, 5.202, 20.193], [8.001, 4.567, 14.808], [3.08, 8.026, 18.202], [5.862, 9.308, 15.864], [3.268, 2.344, 18.661], [4.829, 0.417, 16.57], [1.596, 7.252, 15.888], [3.282, 5.445, 18.227], [1.542, 2.307, 16.536], [4.998, 7.964, 20.194], [1.662, 6.611, 18.698], [3.188, 1.346, 15.743], [8.758, 5.11, 16.63], [8.48, 4.44, 11.184], [1.888, 1.154, 12.322], [10.153, 2.808, 18.236], [10.266, 9.552, 15.904], [0.24, 5.272, 18.046], [1.055, 7.084, 13.296], [1.98, 3.17, 12.4], [4.779, 7.609, 15.741], [10.493, 3.798, 16.381]]}, "structure_after_r2SCAN": {"cell_angstrom": [10.5, 10.5, 29.0], "elements": "O Si Si Si O O O Si O O O O O O O Si O O Si Si O O Si O O Si O O Si O Si O Si O Si O O O Si O O O O O Si Si O O O Si O O O O Si O O Si O O O O O Si O Si O Si Si Si O O O O O Hf O Hf O O Hf Hf Hf Hf Hf O O O Hf O O O O Hf O Hf O O O O O O O O O O O O O Hf O Hf Hf O Hf Hf O O O O Hf Hf O O O Hf O O Hf O Hf Hf Hf O O O Hf O O O O Hf O O Tm O Sn O Sn O O O O O O Sn Sn O Tm O O O O O Sn O Sn", "tags": "11101010011010101100010010001110100001111110111101101010100001010011101011112111111121212122222122121222122212212221111121112221112222112212212111111111111111111111111", "positions_angstrom": [[5.376, 9.577, 13.968], [7.577, 9.396, 10.157], [9.1, 8.666, 15.476], [6.634, 8.382, 7.339], [8.222, 2.438, 11.903], [3.826, 2.789, 8.654], [7.848, 0.503, 10.042], [9.465, 2.589, 8.106], [0.504, 2.255, 7.643], [9.046, 8.709, 10.096], [0.262, 6.709, 10.716], [0.215, 10.23, 7.6], [8.938, 4.982, 13.052], [9.564, 5.928, 5.919], [6.923, 9.124, 11.605], [0.152, 10.073, 5.965], [2.882, 6.971, 11.131], [6.56, 4.466, 11.206], [8.408, 1.641, 5.67], [4.251, 2.934, 7.114], [5.741, 6.997, 7.341], [5.566, 0.809, 12.009], [5.97, 5.375, 7.262], [7.142, 5.053, 6.198], [0.842, 5.081, 14.885], [5.689, 0.572, 5.932], [8.088, 7.968, 6.795], [10.138, 7.206, 8.23], [4.372, 7.396, 11.615], [9.72, 7.344, 14.693], [5.783, 5.351, 10.104], [8.391, 1.663, 7.305], [3.519, 3.595, 10.012], [6.766, 9.087, 8.781], [2.854, 0.858, 5.978], [1.548, 0.157, 5.305], [4.211, 0.313, 5.262], [1.219, 9.023, 11.398], [9.54, 7.211, 9.733], [4.676, 6.836, 13.112], [4.184, 5.021, 9.864], [1.656, 0.183, 19.957], [2.015, 3.544, 10.738], [4.683, 4.481, 6.815], [1.015, 0.09, 11.274], [5.222, 6.49, 14.6], [4.369, 8.996, 11.619], [9.407, 2.53, 9.734], [3.076, 2.492, 6.052], [4.785, 3.655, 15.028], [8.358, 6.176, 9.921], [6.43, 4.784, 8.697], [1.347, 0.714, 9.806], [9.149, 4.119, 7.71], [0.722, 6.681, 14.622], [2.651, 0.53, 7.588], [5.556, 6.872, 10.604], [9.586, 7.378, 6.696], [9.504, 0.503, 5.271], [8.792, 3.213, 5.271], [6.974, 1.133, 5.081], [4.303, 2.888, 11.28], [6.045, 9.573, 6.426], [5.602, 9.77, 12.386], [5.433, 1.809, 6.968], [8.686, 4.574, 6.216], [10.009, 0.576, 11.577], [8.854, 1.419, 10.862], [1.413, 7.426, 11.614], [1.196, 0.878, 8.222], [4.595, 2.9, 16.419], [10.424, 8.464, 5.799], [8.631, 10.682, 20.029], [6.896, 6.013, 18.176], [1.525, 2.909, 20.148], [8.845, 6.632, 18.032], [10.425, 1.522, 21.98], [3.504, 4.227, 19.685], [3.711, 2.703, 14.083], [8.718, 2.921, 20.179], [5.42, 1.8, 18.239], [10.495, 4.363, 19.768], [10.369, 9.502, 19.654], [6.876, 9.539, 19.544], [6.925, 5.301, 23.368], [7.093, 0.539, 18.106], [5.176, 9.253, 23.733], [5.331, 2.953, 20.09], [5.177, 7.885, 22.263], [1.701, 8.138, 20.19], [3.421, 4.05, 21.783], [6.925, 6.768, 21.974], [10.428, 4.05, 21.786], [10.425, 5.299, 23.371], [3.423, 1.521, 21.977], [8.672, 1.641, 18.629], [5.172, 4.003, 23.733], [1.678, 9.249, 23.734], [5.152, 5.454, 19.853], [10.424, 6.769, 21.978], [5.029, 0.223, 19.555], [1.677, 4.002, 23.745], [1.674, 1.192, 23.795], [8.675, 1.196, 23.794], [9.122, 3.004, 15.291], [8.671, 6.447, 23.792], [6.932, 4.048, 21.785], [5.176, 1.194, 23.787], [6.155, 8.672, 17.814], [5.176, 2.634, 22.262], [6.932, 9.298, 21.78], [1.506, 1.695, 18.509], [1.674, 7.884, 22.26], [1.674, 6.446, 23.792], [8.676, 7.886, 22.26], [1.556, 9.257, 16.375], [6.268, 3.439, 14.404], [4.332, 5.17, 15.018], [10.323, 0.484, 18.187], [2.616, 10.681, 17.63], [10.425, 10.546, 23.366], [3.336, 9.592, 19.648], [7.039, 3.077, 18.157], [8.789, 5.427, 19.779], [3.427, 6.77, 21.978], [6.927, 10.549, 23.364], [10.427, 9.298, 21.779], [2.524, 10.301, 14.988], [6.938, 4.441, 19.673], [8.633, 8.163, 19.795], [1.674, 2.637, 22.269], [8.677, 2.638, 22.267], [3.424, 10.546, 23.364], [8.68, 4.004, 23.744], [7.79, 9.408, 14.898], [0.436, 8.281, 18.048], [3.424, 5.298, 23.369], [6.929, 1.52, 21.975], [8.564, 8.186, 16.92], [5.177, 6.446, 23.795], [8.678, 9.252, 23.736], [5.081, 6.953, 18.335], [3.424, 9.298, 21.778], [6.782, 6.147, 14.595], [6.204, 2.682, 12.377], [1.76, 5.405, 20.054], [8.077, 4.66, 14.75], [3.272, 8.224, 18.098], [6.032, 9.312, 15.833], [3.431, 2.526, 18.548], [5.066, 0.48, 16.486], [1.694, 7.404, 15.716], [3.416, 5.626, 18.082], [1.624, 2.461, 16.443], [5.164, 8.146, 20.07], [1.818, 6.822, 18.563], [3.273, 1.312, 15.922], [8.9, 5.292, 16.475], [8.768, 4.531, 11.138], [1.981, 0.802, 12.381], [10.292, 3.055, 18.14], [10.346, 9.687, 15.589], [0.298, 5.586, 17.976], [1.283, 6.976, 13.134], [2.681, 2.538, 12.376], [4.986, 7.53, 15.842], [10.57, 3.925, 16.286]]}, "notes_on_the_results": {"known_limit": "Where our DFT code holds a lanthanide's 4f shell in the core, it uses pslibrary's PAW files with an added f projector. That projector was set by agreement with VASP, so a repeat in VASP isn't wholly independent. "}, "run_times": ["melt and quench of 2 cells with the learned potential PET-MAD, 64 runs (167 atoms): 2,134 to 5,450 s each on 4 vCPUs (AMD EPYC, Intel Xeon).", "r²SCAN relaxation in our DFT code, 127 runs (167 atoms): 148 to 1,973 s each on 16 vCPUs (AMD EPYC, Intel Xeon).", "HSE06 single point in our DFT code, 4 runs (167 atoms): 492 to 807 s each on 16 vCPUs (AMD EPYC)."]}